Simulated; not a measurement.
{"formula": "MgCoIn4", "space_group": "Pmma", "property": "magnetic ground state among collinear orders", "method": {"name": "r²SCAN", "program": "dft", "known_error": "On metals of V to Ni other than oxides and halides in our tests, it told rightly whether a magnet has a net moment or is an antiferromagnet in 82 of 96, made strong magnets' net moments 14% too large on average, and gave moments to 13 of 22 that have no magnetic order. Its competing phases and elements may have used any of our builds. Put on one zero, their energies agreed within 0.13 meV per atom in nine of ten, but about one magnetic run in fifty ended in another state."}, "notes": ["The moments are spins alone, and a site's is that within a sphere whose radius is about 0.4 of its atom's shortest bond.", "r²SCAN puts the magnetic metals Cr, Fe and Co too low in energy beside many of their compounds, so one that has been made can seem unstable, most of all where that element is among its competing phases.", "Plain r²SCAN's moments in the antiferromagnetic metals that we tested were about right where the measured ones are large, but 1 to 2 μB too high where those are about 2 μB or less. Plain r²SCAN also gives moments, small or large, to many metals that have no magnetic order."], "caution": "Some of these results are doubtful; see the notes after them.", "structure": {"cell": {"a": 8.752, "b": 4.102, "c": 7.085}, "sites": [["Mg", "2e", 0.25, 0, 0.4331], ["Co", "2e", 0.25, 0, 0.8092], ["In", "2a", 0, 0, 0], ["In", "2f", 0.25, 0.5, 0.0876], ["In", "4j", 0.0726, 0.5, 0.6845]], "relaxed_in": "r²SCAN", "starting_structure": "a guess, made by putting other elements into a known structure and scaling its cell"}, "values": {"magnetic_order": "antiferromagnetic", "kind_of_order_is_decided_in_this_method": false, "net_moment_μB_per_formula_unit": 0.0, "site_moments_μB": {"Co": [0.34, -0.34]}, "list_of_orders": [{"order": "the ground state's order (spins opposed in all of the Co–Co pairs at 5.14 Å)", "energy_meV_per_magnetic_atom": -0.7}, {"order": "no moments", "energy_meV_per_magnetic_atom": 0}]}, "ground_state": {"method": "r²SCAN", "program": "dft", "energy_above_hull_meV_per_atom": 61}, "notes_on_the_results": {"notes": ["By their coarse meshes of k-points, the list's energies can be several meV off.", "The magnetic order is undecided, since the lowest states are too close to rank with confidence. The values are for one of them. Spins are parallel out to 4.10 Å, and opposed in all of the Co–Co pairs at 5.14 Å and in all at 6.19 Å. The spins form alternating (100) layers, 4.4 Å apart. Only some starts reach its moments, and DFT often gives such a metal moments that the real one lacks, so this one's may not be real.", "This is the lowest state found from 14 collinear starts. The list's distances and energies, per Co, are from rougher runs with fewer k-points, on the structure relaxed from parallel spins. With the two compared states relaxed and with the full k-points, this state lies 0.3 meV per Co below the state without moments."]}}